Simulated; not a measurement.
{"formula": "Ti2Fe3As2", "space_group": "R3m", "property": "spin–orbit splittings at the band edges", "method": {"name": "r²SCAN with spin–orbit coupling", "program": "dft", "known_error": "In our tests on 11 semiconductors with no atom heavier than tellurium, r²SCAN's split-off energies were typically 5% under the measured ones (in Carrier and Wei, arXiv:cond-mat/0403409), while its gaps are usually too narrow, and its spin splittings have had only one test against measurement (Sakano et al., arXiv:1205.3005)."}, "notes": ["The bands, and so the gap, were made self-consistent with spin–orbit coupling, with no atom moved.", "Coordinates of k are in the reciprocal axes of the conventional cell.", "The remaining notes are on the crystal's structure and ground state.", "r²SCAN puts the magnetic metals Cr, Fe and Co too low in energy beside many of their compounds, so one that has been made can seem unstable, most of all where that element is among its competing phases."], "structure": {"cell": {"a": 4, "c": 19.48}, "sites": [["Ti", "3a", 0, 0, 0], ["Ti", "3a", 0, 0, 0.4894], ["Fe", "3a", 0, 0, 0.1237], ["Fe", "3a", 0, 0, 0.617], ["Fe", "3a", 0, 0, 0.8718], ["As", "3a", 0, 0, 0.2503], ["As", "3a", 0, 0, 0.7419]], "relaxed_in": "r²SCAN", "starting_structure": "a calculated one from the Open Quantum Materials Database"}, "values": {"r²SCAN_gap_without_the_coupling_eV": 0.97, "r²SCAN_gap_with_the_coupling_eV": 0.96, "valence_top_at": "Γ", "conduction_bottom_at": "near k = (0.21, 0.4, 0.94)", "valence_spin_splitting_meV": 0, "valence_spin_splitting_coefficient_α_eV_Å": "under 0.05", "conduction_spin_splitting_meV": 9}, "ground_state": {"method": "r²SCAN", "program": "dft", "energy_above_hull_meV_per_atom": 227, "magnetic_order": "none"}, "notes_on_the_results": {"notes": ["Without the coupling, the valence edge at Γ has three levels within 24 meV. With it, the second pair of levels there lies 14 meV lower than the first, and the third 32 meV lower. The closest fit to one threefold level has a split-off energy of 17 meV. That doesn't count as a value, since unrelated levels can fit so small an energy by chance.", "Without the coupling, the conduction edge isn't a threefold level that lies clear of the other bands, so it gets no split-off energy.", "Spins at the valence edge: the band's two branches lie within 1 meV of each other. Near Γ they have no splitting that is linear in k, or one with a coefficient under 0.05 eV Å. The fit gives about 0.047, which is too small to be resolved here.", "Spins at the conduction edge: the band's two branches lie 8.9 meV apart. The edge is a valley away from the k-points at which time reversal makes them meet, so it has no linear coefficient. Of such points the band comes nearest to the edge at the zone-boundary point k = (0.5, 0, 0.5), 32 meV higher, near which its branches part by 2αk, with α of 0.08 eV Å along [0 1 0] and next to nothing across it.", "The remaining notes are on the crystal's structure and ground state.", "At its size, the gap in r²SCAN is typically 20 to 40% too narrow, by our tests, and can be under half the real one."]}, "run_times": {"this_property": ["r²SCAN+SOC single point with band energies (7 atoms, 196 k-points, with a search for the band edges over many further k-points): 14 s on 16 vCPUs (AMD EPYC)."]}}